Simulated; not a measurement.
{"material": "amorphous Hf₄₈La₃₈Al₁₄ oxide", "family": "amorphous high-κ oxides", "design": {"base": "Hf", "second": "Al", "second_percent": 14, "third": "La", "third_percent": 38, "fourth": null, "fourth_percent": 0, "nitrogen": 0}, "nominal_atomic_percent": {"Al": 5.11, "Hf": 17.52, "La": 13.87, "O": 63.5}, "method": "One cell of this glass, which learned potentials quenched from the melt and DFT then relaxed. One cell's values scatter about the glass's. Springs kept the hot anions from pairing. So fast a quench leaves more disorder than a real glass has, and the composition may really crystallise or unmix. VASP then calculated the cells in r²SCAN+rVV10 at one k-point, without spin. A cell counts as relaxed if no force is over 0.15 eV/Å. A learned potential proposes how the ions follow a strain or a field, and directions in which it slides are pinned. That can leave one cell's modulus a fifth too high. The moduli are Voigt's averages, an upper bound. Neighbours are counted within 1.32 times the cation's usual distance to its three nearest anions, and their means are over the cations. The mean bond length averages each kind of bond's median. The formation energy is from the elements' crystals and molecules, whose runs had their own cutoff and k-meshes, with no correction. The electrons' responses are plain r²SCAN's. The spectrum is of independent electrons on a finer mesh, with the empty bands raised by HSE06's shift. Tauc's line is fitted where α is 30,000 to 200,000 per cm, and no gap is given where it ends well below the cells' lowest transitions. The index is at 633 nm, from ε∞ in a finite field, with that spectrum's dispersion.", "check_against_measurements": {"summary": "Against measurements on dense films and bulk glasses of oxides and oxynitrides, this method's mean error, and its root-mean-square error in a change, were: density 1% low and 5% (45 cases); Young's modulus 18% low and 21% (29 cases); index 1% high and 3% (34 cases); dielectric constant κ 3% low and 37% (76 cases); Tauc gap 13% low and 23% (31 cases, and 1 with no value). Over amorphous materials of all sorts, they were 1% high and 2% for 50 bond lengths, and 1% high and 13% for 53 coordination numbers. No formation energy or thermal conductivity was compared.", "properties": {"density": {"bar": "met", "least_change_taken_as_resolved": "12%"}, "Young's modulus": {"bar": "missed, with an error in a change of 21% (23% among films), against a bar of 11% and 64% for predicting no change", "least_change_taken_as_resolved": "26%"}, "refractive index": {"bar": "missed, with an error in a change of 4.1% among films, against a bar of 3.5% and 19% for predicting no change", "least_change_taken_as_resolved": "7%"}, "dielectric constant κ": {"bar": "missed, with an error in a change of 37% (45% among films), against a bar of 15% and 90% for predicting no change", "least_change_taken_as_resolved": "57%"}, "Tauc gap": {"bar": "missed, with an error in a change of 23%, against a bar of 9% and 39% for predicting no change", "least_change_taken_as_resolved": "26%"}, "mean bond length": {"bar": "missed, with an error in a change of 2.7% among films, against a bar of 2% and 22% for predicting no change", "least_change_taken_as_resolved": "4%"}, "mean coordination number": {"bar": "missed, with an error in a change of 13% (15% among films), against a bar of 10% and 69% for predicting no change", "least_change_taken_as_resolved": "17%"}}}, "known_limit": "In the comparison with measurements, five of nine films with much La or Zr had a calculated κ of 1.6 to 1.8 times the measured one, though two of LaLuO₃ had a third too little. So a rise in κ that comes from adding either may not be real.", "atoms_in_the_cell": {"Al": 5, "Hf": 18, "La": 15, "O": 66}, "density_g_per_cm3": 7.289, "youngs_modulus_gpa": 96.428, "mean_coordination": 6.316, "mean_bond_length_angstrom": 2.26, "formation_energy_ev_per_atom": -3.69, "static_dielectric_constant": 21.581, "refractive_index": 2.009, "tauc_gap_ev": 5.542, "bulk_modulus_gpa": 88.065, "shear_modulus_gpa": 36.595, "electronic_dielectric_constant": 3.925, "hse06_gap_between_levels_at_gamma_ev": 5.134, "failures": [], "structure_from_the_learned_potential": {"cubic_cell_side_angstrom": 11.438, "positions_angstrom": {"Al": [[2.213, 6.934, 9.488], [10.863, 10.014, 5.055], [6.638, 8.516, 7.737], [10.437, 11.346, 8.554], [6.297, 7.706, 2.374]], "Hf": [[0.55, 1.243, 6.491], [2.77, 3.649, 8.447], [7.814, 10.802, 3.103], [2.376, 4.54, 0.13], [9.765, 2.0, 4.321], [6.482, 0.028, 6.343], [7.932, 5.376, 0.232], [7.858, 8.185, 4.978], [10.973, 4.844, 1.634], [3.584, 1.04, 6.786], [1.051, 7.487, 4.572], [11.2, 4.398, 6.27], [8.533, 2.276, 1.011], [10.619, 10.895, 0.151], [5.098, 3.754, 5.865], [8.317, 2.488, 7.232], [4.563, 10.572, 1.25], [3.885, 6.529, 7.057]], "La": [[2.618, 4.645, 3.59], [1.748, 9.485, 7.528], [10.167, 7.986, 9.537], [4.293, 8.965, 4.489], [1.877, 0.886, 3.065], [2.297, 0.689, 10.489], [10.714, 3.833, 9.641], [7.307, 11.204, 10.05], [7.77, 5.725, 8.205], [9.887, 8.174, 2.298], [1.903, 8.54, 1.42], [5.12, 7.64, 10.788], [5.194, 2.607, 2.128], [7.93, 4.929, 3.742], [5.852, 3.109, 9.638]], "O": [[5.81, 9.974, 11.172], [9.184, 10.511, 1.584], [3.173, 10.361, 2.844], [3.623, 7.758, 8.784], [9.904, 3.436, 2.871], [3.165, 3.028, 6.458], [0.756, 3.209, 7.553], [9.143, 6.854, 4.404], [9.361, 3.565, 5.634], [6.823, 7.778, 9.279], [3.761, 1.0, 0.941], [1.573, 3.037, 10.149], [11.106, 10.814, 6.981], [5.364, 1.679, 5.933], [6.672, 10.069, 4.858], [9.481, 1.095, 11.119], [2.676, 7.52, 3.429], [8.382, 3.513, 8.95], [4.479, 10.705, 6.444], [10.118, 1.539, 7.88], [4.683, 4.735, 7.777], [6.844, 1.789, 11.433], [6.975, 1.288, 8.085], [7.605, 8.81, 2.689], [10.973, 8.842, 0.221], [2.667, 7.906, 6.014], [5.461, 7.725, 6.685], [0.322, 6.443, 2.682], [2.181, 5.613, 8.292], [9.209, 9.703, 4.498], [3.806, 4.117, 10.202], [1.907, 0.568, 7.938], [0.384, 5.279, 11.274], [2.69, 6.623, 11.167], [3.389, 2.488, 3.567], [6.346, 7.079, 4.029], [0.76, 0.146, 1.044], [5.929, 3.845, 4.045], [6.678, 6.743, 1.008], [0.905, 5.602, 5.259], [0.916, 8.031, 9.117], [6.532, 5.202, 10.223], [4.028, 5.449, 5.343], [3.075, 9.846, 11.408], [3.986, 1.85, 8.703], [9.358, 10.246, 9.441], [7.292, 3.895, 1.565], [4.838, 8.544, 1.952], [6.777, 10.22, 7.873], [8.119, 7.896, 6.934], [2.1, 0.458, 5.453], [9.194, 5.989, 1.773], [0.23, 2.7, 5.029], [10.248, 5.32, 7.741], [0.247, 11.177, 9.791], [3.781, 4.504, 1.563], [8.214, 1.098, 5.568], [9.553, 3.846, 0.254], [6.958, 3.963, 6.692], [0.15, 8.64, 5.993], [6.065, 11.411, 2.408], [9.141, 6.119, 10.212], [8.482, 1.32, 2.839], [10.97, 0.359, 4.614], [1.227, 3.715, 1.781], [0.295, 9.172, 3.534]]}}, "structure_relaxed_by_dft": {"cubic_cell_side_angstrom": 11.39, "positions_angstrom": {"Al": [[2.198, 6.917, 9.452], [10.834, 9.995, 5.051], [6.647, 8.481, 7.761], [10.403, 11.303, 8.508], [6.284, 7.669, 2.387]], "Hf": [[0.526, 1.267, 6.454], [2.741, 3.603, 8.404], [7.792, 10.757, 3.125], [2.371, 4.515, 0.128], [9.719, 1.993, 4.278], [6.439, 0.009, 6.34], [7.881, 5.37, 0.22], [7.854, 8.146, 5.008], [10.921, 4.837, 1.602], [3.545, 1.015, 6.721], [1.054, 7.469, 4.55], [11.127, 4.414, 6.222], [8.528, 2.278, 1.006], [10.568, 10.807, 0.117], [5.061, 3.712, 5.815], [8.268, 2.469, 7.173], [4.55, 10.56, 1.289], [3.881, 6.478, 7.044]], "La": [[2.588, 4.642, 3.572], [1.786, 9.46, 7.506], [10.076, 7.923, 9.349], [4.284, 8.924, 4.47], [1.847, 0.909, 3.044], [2.287, 0.686, 10.445], [10.648, 3.836, 9.575], [7.291, 11.16, 10.04], [7.666, 5.682, 8.156], [9.842, 8.152, 2.287], [1.869, 8.552, 1.409], [5.072, 7.685, 10.78], [5.19, 2.599, 2.129], [7.907, 4.917, 3.726], [5.81, 3.057, 9.605]], "O": [[5.826, 9.963, 11.19], [9.106, 10.463, 1.539], [3.147, 10.336, 2.845], [3.595, 7.759, 8.733], [9.853, 3.404, 2.797], [3.113, 2.999, 6.422], [0.723, 3.238, 7.51], [9.148, 6.8, 4.453], [9.308, 3.548, 5.579], [6.822, 7.768, 9.313], [3.736, 1.02, 0.936], [1.548, 3.004, 10.104], [11.035, 10.784, 6.918], [5.329, 1.647, 5.881], [6.646, 9.986, 4.884], [9.484, 1.118, 11.058], [2.675, 7.484, 3.398], [8.332, 3.491, 8.885], [4.435, 10.614, 6.452], [10.081, 1.547, 7.83], [4.667, 4.665, 7.737], [6.824, 1.764, 0.012], [6.929, 1.285, 8.038], [7.585, 8.766, 2.721], [10.913, 8.774, 0.209], [2.687, 7.866, 5.987], [5.531, 7.595, 6.714], [0.33, 6.42, 2.664], [2.196, 5.581, 8.275], [9.179, 9.668, 4.497], [3.785, 4.056, 10.164], [1.86, 0.621, 7.897], [0.391, 5.266, 11.207], [2.687, 6.598, 11.12], [3.394, 2.49, 3.616], [6.353, 7.031, 4.037], [0.777, 0.049, 1.037], [5.92, 3.831, 4.013], [6.651, 6.75, 0.992], [0.919, 5.593, 5.244], [0.898, 7.994, 9.052], [6.488, 5.158, 10.176], [4.007, 5.423, 5.321], [3.122, 9.79, 11.342], [3.957, 1.802, 8.656], [9.329, 10.214, 9.409], [7.254, 3.878, 1.538], [4.836, 8.532, 1.979], [6.71, 10.182, 7.888], [8.165, 7.922, 6.984], [2.062, 0.408, 5.423], [9.146, 5.977, 1.775], [0.231, 2.719, 4.978], [10.163, 5.35, 7.679], [0.271, 11.099, 9.725], [3.77, 4.49, 1.559], [8.168, 1.057, 5.521], [9.507, 3.864, 0.231], [6.934, 3.949, 6.611], [0.182, 8.622, 5.981], [6.016, 11.381, 2.487], [9.093, 6.089, 10.146], [8.457, 1.299, 2.809], [10.924, 0.372, 4.562], [1.209, 3.678, 1.768], [0.293, 9.152, 3.522]]}}, "run_times": ["melt and quench on the learned potential PET-MAD-S 1.6 (with VASP's single points, to correct its pressure), 6 runs (96 to 104 atoms): 7,357 to 9,866 s each on 4 vCPUs (AMD EPYC).", "r²SCAN+rVV10 relaxation in VASP, 6 runs (96 to 104 atoms): 677 to 2,571 s each on 16 vCPUs (AMD EPYC).", "r²SCAN response to a field in VASP, 4 runs (96 to 104 atoms): 1,416 to 2,311 s each on 16 vCPUs (Intel Xeon).", "r²SCAN+rVV10 force constants in VASP, 4 runs (96 to 104 atoms): 834 to 2,279 s each on 16 vCPUs (AMD EPYC).", "r²SCAN+rVV10 elastic constants in VASP, 6 runs (96 to 104 atoms): 1,589 to 4,162 s each on 16 vCPUs (AMD EPYC, Intel Xeon).", "HSE06 levels in VASP, 4 runs (96 to 104 atoms): 322 to 426 s each on 16 vCPUs (AMD EPYC, Intel Xeon).", "r²SCAN optical spectrum in VASP, 4 runs (96 to 104 atoms): 1,140 to 1,863 s each on 16 vCPUs (AMD EPYC)."]}